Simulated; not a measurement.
{"formula": "AlN", "space_group": "P6_3mc", "property": "point defect", "of": {"defect": "Ge on Al's site"}, "method": {"name": "DD-RSH-CAM supercell at one k-point, with the atoms relaxed from where r²SCAN left them after a search in PBEsol, and corrected for its size, with r²SCAN's changes of energy in a larger supercell of 156 atoms", "program": "VASP 6.6.1, with our DFT code for the band gap and the permittivities, and pydefect 0.10.1 for the correction", "known_error": "Seventeen donors' levels were 0.19 eV from measured ones on average, but the six deeper than 0.1 eV were 0.4 off and the worst 1.7; those tests had no larger supercell and no relaxation in the hybrid. This method failed a later check on impurities of many sorts, though it would have passed without the cases in Ge. It missed 6 of 24 measured levels, and we allowed at most a fifth. With each missed one put at a band edge, it was off by 19% of the gap on average, and a guess of mid-gap by 28%. That leaves out 82 more, which it hadn't settled or hadn't been run for. Of the 17 in hosts other than Ge it missed 3, and was off by 14%, against that guess's 25%."}, "notes": ["Charges from +1 to −3 were calculated, in a supercell of 64 atoms whose images lie 9.6 Å apart. There, at one mean-value k-point, away from Γ, VASP relaxed 17 defect structures with PBEsol, and then, with r²SCAN, the best at each charge that the defect held. A relaxation stops, often at its first step in the second functional, once it is predicted to gain under 4 meV more in the first or 8 meV in the second, and that gain is counted. One that runs out of steps may have up to 50 meV left. The size correction (after Kumagai and Oba) uses a static permittivity of 7.7 to 9.1 by axis.", "Only the nearest neighbours are listed, so longer bonds may be left out.", "The remaining notes are on the crystal's structure and ground state.", "The gap in r²SCAN is typically 20 to 30% too narrow, by our tests."], "caution": "Some of these results are doubtful; see the notes after them.", "values": {"host_band_gap_eV": 6.47, "stable_charges": null, "transition_levels": [{"charges": "+1/-1", "above_valence_band_eV": null, "below_conduction_band_eV": null}]}, "structure": {"cell": {"a": 3.107, "c": 4.979}, "sites": [["Al", "2b", "1/3", "2/3", 0], ["N", "2b", "1/3", "2/3", 0.3816]], "relaxed_in": "r²SCAN", "starting_structure": "a measured one from the Crystallography Open Database"}, "ground_state": {"method": "r²SCAN", "program": "our DFT code", "energy_above_hull_meV_per_atom": 0, "magnetic_order": "none"}, "notes_on_the_results": {"notes": ["VASP then relaxed the perfect cell and six of the defect's structures in DD-RSH-CAM, on the same lattice. The perfect cell's atoms hardly moved. The valence-band top is the perfect cell's highest level, moved by r²SCAN's step from its k-point to the true top, and the gap of 6.5 eV is DD-RSH-CAM's by our DFT code. DD-RSH-CAM's share of exact exchange falls from 100% at short range to 24% at long range, which is the inverse of the crystal's electronic permittivity, and is half way between at 0.3 Å.", "With r²SCAN, VASP also relaxed the states that are stable or nearly so in a larger supercell, of 156 atoms whose images lie 12.3 Å apart, and corrected them likewise. That changed their energies by −0.03 eV at +1, −0.03 eV at 0 and +0.11 eV at −1. DD-RSH-CAM wasn't run in that cell, and its energies at those charges are given the same changes.", "As the Fermi level rises through the gap, the defect's charge seems to go from +1 to −1. (+1/−1) isn't settled: at a charge of 0, the study in r²SCAN, with self-interaction taken out, traps its electron, and the hybrid binds it less than that study does, and by under 0.6 eV if at all, starting from a structure from that study. Whatever that state's energy, the charges +1 and −1 cross 5.49 eV above the valence-band top and 0.98 eV below the conduction-band bottom, so the donor level is at least that deep. The charge of −1 may not be stable at all, since the state at a charge of 0 may lie lower.", "Counting from the valence-band top, the study from r²SCAN's energies, in HSE06's gap of 5.6 eV, has (+1/0) at 4.52 eV; (0/−1) unsettled at 5.05 eV. That puts (+1/0) 1.07 eV below HSE06's conduction-band bottom. That study's energy at a charge of 0 isn't plain r²SCAN's, whose self-interaction tends to spread a carrier. The trapped electron's energy is taken from its orbital, as calculated in the same structure without that carrier. Not all of that study's levels are settled.", "At a charge of +1, it has 4 N at 1.86 Å, where Al had 4 N at 1.89 Å. At a charge of −1, it has 3 N at 1.98 Å, where Al had 4 N at 1.89 Å, and one N atom has moved 0.9 Å away from the defect's site.", "At a charge of −3 it can rearrange, but the best such structure that was found misses being stable by 0.15 eV where it comes nearest: it has 2 N at 2.07 Å, where Al had 4 N at 1.89 Å, and lies 0.5 Å off the site, and one N atom has moved 0.9 Å away from the defect's site.", "The defect's own relaxation in DD-RSH-CAM gained 0.03 eV at +1, 0.03 eV at −1, 0.02 eV at −2 and 0.02 eV at −3. With self-interaction taken out, the study in r²SCAN traps an electron 1.07 eV from the conduction-band bottom, at a charge of 0. Methods can differ by half an eV or more on such a carrier, even on one structure.", "These further numbers aren't settled. A state at a charge of 0 isn't counted, since a carrier is bound less than in r²SCAN with its self-interaction taken out. If it is counted, then by DD-RSH-CAM's own states, at +1, 0, −1, −2 and −3, the metastable (+1/0) lies 0.51 eV below the conduction-band bottom.", "The remaining notes are on the crystal's structure and ground state.", "Only estimates put some other structures of this formula higher, so one may still be lower. They rest partly on a stored DFT result in our DFT code's r²SCAN, and partly on structures that a learned potential relaxed, and DFT didn't."]}, "run_times": {"this_property": ["Our DFT code, r²SCAN DFPT permittivity and Born charges with their ground state (4 atoms, 320 k-points, 320-point k-mesh for the density and further k-points of its own for the field's response): 12 s on 4 vCPUs (Intel Xeon).", "Our DFT code, RPA@r²SCAN dielectric matrix at one q-point with its ground state (4 atoms, 18 k-points, 374 empty bands, 150 eV screening cutoff): 3 s on 4 vCPUs (AMD EPYC).", "Our DFT code, DD-RSH-CAM single point (4 atoms, 144 k-points): 3 s on 16 vCPUs (AMD EPYC).", "Our DFT code, r²SCAN single point (4 atoms, 320 k-points): 4 s on 4 vCPUs (AMD EPYC).", "Our DFT code, HSE06 single point (4 atoms, 144 k-points): 3 s on 16 vCPUs (AMD EPYC).", "Our DFT code, r²SCAN single point with band energies (4 atoms, 600 k-points, bands at 4 k-points): 4 s on 4 vCPUs (AMD EPYC).", "Our DFT code, r²SCAN DFPT Γ-point phonons, permittivity and Born charges with their ground state (4 atoms, 320 k-points, 320-point k-mesh for the density and further k-points of its own for the field's response): 8 s on 4 vCPUs (Intel Xeon).", "pydefect, finite-size charge corrections, 30 runs: 2 to 4 s each on 4 vCPUs, summing to 67 s.", "Its runs, timed or not, include those on the perfect crystal, and the semilocal search for the defect's structures."]}}